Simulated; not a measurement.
{"formula": "CrAs", "space_group": "Pnma", "property": "relaxed structure and ground state", "method": {"name": "revPBE+D3", "program": "dft", "in_general": "The crystal is relaxed with density functional theory in a plane-wave PAW code, using revPBE+D3, with spin. That is revPBE, a GGA functional, with the D3(BJ) correction for dispersion forces. DFT starts from a learned potential's guess (PET-MAD or PET-OMat) where that lies near the starting structure, and from the starting structure too where the guess goes far. A few collinear magnetic orders are tried wherever a moment survives, and the relaxation keeps the starting symmetry unless such an order lowers it. All this is at 0 K, for perfectly ordered crystals, without zero-point energy, spin–orbit coupling or a Hubbard U."}, "structure": {"cell": {"a": 5.44, "b": 3.53, "c": 5.982}, "sites": [["Cr", "4c", 0.0126, 0.25, 0.1928], ["As", "4c", 0.1899, 0.25, 0.5821]], "relaxed_in": "revPBE+D3", "starting_structure": "a measured one from the Crystallography Open Database", "before_relaxation": {"space_group": "Pnma", "cell": {"a": 5.741, "b": 3.486, "c": 6.222}, "sites": [["Cr", "4c", 0.01, 0.25, 0.19], ["As", "4c", 0.2, 0.25, 0.58]]}}, "values": {"volume_Å3_per_atom": 14.36, "density_g_per_cm3": 7.34, "formation_energy_eV_per_atom": -0.27, "band_gap_eV": 0.0, "magnetic_order": "antiferromagnetic", "net_spin_moment_μB_per_formula_unit": 0.0, "largest_atomic_spin_moment_μB": 1.86}, "measured": ["Measured at an unlisted temperature: a = 5.741 Å, b = 3.486 Å and c = 6.222 Å (Wyckoff, Crystal Structures, volume 1, 1963; COD 9008929). The relaxed volume is 7.8% smaller. In the measured cell, the relaxed fractional coordinates put every atom within 0.06 Å of its measured place."], "notes_on_the_results": {"notes": ["Relaxed CrAs: space group Pnma, 8 atoms in the primitive cell, 14.36 Å³ per atom, 7.34 g/cm³", "Neighbours: Cr has 6 As (1 at 2.41, 4 at 2.48 and 1 at 2.52 Å) and 4 Cr (2 at 2.80 and 2 at 2.91 Å) [CrAs₆ octahedron, angles 71 to 107°]. As has 6 Cr (1 at 2.41, 4 at 2.48 and 1 at 2.52 Å).", "Formation energy: −0.270 eV per atom, from antiferromagnetic bcc Cr (space group Im-3m) and grey As (space group R-3m).", "Magnetism: antiferromagnetic, with no net moment. Spins are opposed in all of the Cr–Cr pairs at 2.80 Å and in all at 2.91 Å. The spins form alternating (101) layers, 1.6 to 2.5 Å apart. The moments within atomic spheres, whose radii are about 0.4 of each atom's shortest bond and so grow with it, are Cr ±1.86 μB.", "This is the lowest state found from 15 collinear starts. On the structure relaxed from parallel spins, rougher runs with fewer k-points give the states these energies in meV per Cr, by the share of Cr–Cr pairs that are opposed: half at 2.83 Å, all at 3.11 Å and all at 5.58 Å, −40; half at 2.83 Å, all at 3.11 Å and none at 5.58 Å, −37; this order (all at 2.83 Å, all at 3.11 Å and none at 5.58 Å), −23; none at 2.83 Å, half at 3.11 Å and none at 5.58 Å, −10.5; parallel, 0. With each relaxed and with the full k-points, this state lies 90 meV per Cr below parallel spins. The order that is lowest in the list was relaxed too, and ended clearly higher. The list leaves out further states, from +3.6 up.", "This order ends lower than in the list, after a relaxation that strains the crystal by up to 3.0% and shifts atoms by up to 0.12 Å.", "Band gap (revPBE+D3): none, so it is a metal. The density of states at the Fermi level, averaged over about 0.1 eV, is 0.35 per eV per atom."]}, "run_times": {"this_calculation": ["revPBE+D3 single point, 15 runs: from 5 s (8 atoms, 90 k-points, spin-polarised) to 61 s (8 atoms, 720 k-points, spin-polarised) on 4 vCPUs, summing to 5.6 min.", "revPBE+D3 single point, 8 runs (16 atoms, spin-polarised, light settings): from 6 s to 30 s (both of those: 160 k-points) on 16 vCPUs, summing to 93 s.", "revPBE+D3 relaxation, 4 runs (spin-polarised): from 11 s (8 atoms, 320 k-points, 6 steps) to 32 s (16 atoms, 160 k-points, 7 steps) on 16 vCPUs, summing to 70 s.", "revPBE+D3 relaxation, 2 runs (8 atoms): 14 s (360 k-points, 3 steps) and 19 s (320 k-points, 7 steps) on 4 vCPUs (AMD EPYC).", "revPBE+D3 single point with band energies (8 atoms, 720 k-points, bands at 330 k-points, spin-polarised): 29 s on 16 vCPUs (AMD EPYC).", "s-dftd3, D3 dispersion energies at several volumes (8 atoms): 1 s on 4 vCPUs (AMD EPYC).", "Together these used 76 vCPU-minutes."]}}